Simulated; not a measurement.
{"material": "amorphous Si₉₂Y₈ oxide", "family": "silicate glasses and oxynitrides", "design": {"base": "Si", "second": "Y", "second_percent": 8, "third": null, "third_percent": 0, "fourth": null, "fourth_percent": 0, "nitrogen": 0}, "nominal_atomic_percent": {"O": 66.22, "Si": 31.08, "Y": 2.7}, "method": "One cell of this glass, which learned potentials quenched from the melt and DFT then relaxed. One cell's values scatter about the glass's. Springs kept the hot anions from pairing. So fast a quench leaves more disorder than a real glass has, and the composition may really crystallise or unmix. VASP then calculated the cells in r²SCAN+rVV10 at one k-point, without spin. A cell counts as relaxed if no force is over 0.15 eV/Å. A learned potential proposes how the ions follow a strain or a field, and directions in which it slides are pinned. That can leave one cell's modulus a fifth too high. The moduli are Voigt's averages, an upper bound. Neighbours are counted within 1.32 times the cation's usual distance to its three nearest anions, and their means are over the cations. The mean bond length averages each kind of bond's median. The formation energy is from the elements' crystals and molecules, whose runs had their own cutoff and k-meshes, with no correction. The electrons' responses are plain r²SCAN's. The spectrum is of independent electrons on a finer mesh, with the empty bands raised by HSE06's shift. Tauc's line is fitted where α is 30,000 to 200,000 per cm, and no gap is given where it ends well below the cells' lowest transitions. The index is at 633 nm, from ε∞ in a finite field, with that spectrum's dispersion.", "check_against_measurements": {"summary": "Against measurements on dense films and bulk glasses of oxides and oxynitrides, this method's mean error, and its root-mean-square error in a change, were: density 1% low and 5% (45 cases); Young's modulus 18% low and 21% (29 cases); index 1% high and 3% (34 cases); dielectric constant κ 3% low and 37% (76 cases); Tauc gap 13% low and 23% (31 cases, and 1 with no value). Over amorphous materials of all sorts, they were 1% high and 2% for 50 bond lengths, and 1% high and 13% for 53 coordination numbers. No formation energy or thermal conductivity was compared.", "properties": {"density": {"bar": "met", "least_change_taken_as_resolved": "12%"}, "Young's modulus": {"bar": "missed, with an error in a change of 21% (23% among films), against a bar of 11% and 64% for predicting no change", "least_change_taken_as_resolved": "26%"}, "refractive index": {"bar": "missed, with an error in a change of 4.1% among films, against a bar of 3.5% and 19% for predicting no change", "least_change_taken_as_resolved": "7%"}, "dielectric constant κ": {"bar": "missed, with an error in a change of 37% (45% among films), against a bar of 15% and 90% for predicting no change", "least_change_taken_as_resolved": "57%"}, "Tauc gap": {"bar": "missed, with an error in a change of 23%, against a bar of 9% and 39% for predicting no change", "least_change_taken_as_resolved": "26%"}, "mean bond length": {"bar": "missed, with an error in a change of 2.7% among films, against a bar of 2% and 22% for predicting no change", "least_change_taken_as_resolved": "4%"}, "mean coordination number": {"bar": "missed, with an error in a change of 13% (15% among films), against a bar of 10% and 69% for predicting no change", "least_change_taken_as_resolved": "17%"}}}, "atoms_in_the_cell": {"O": 67, "Si": 32, "Y": 2}, "density_g_per_cm3": 2.39, "youngs_modulus_gpa": 62.051, "mean_coordination": 4.118, "mean_bond_length_angstrom": 1.686, "formation_energy_ev_per_atom": -2.97, "bulk_modulus_gpa": 36.078, "shear_modulus_gpa": 25.57, "failures": [], "structure_from_the_learned_potential": {"cubic_cell_side_angstrom": 11.488, "positions_angstrom": {"O": [[8.489, 4.721, 9.995], [1.863, 0.585, 7.12], [2.713, 1.001, 9.67], [11.243, 9.846, 9.564], [4.845, 6.567, 1.771], [1.037, 0.475, 2.415], [3.27, 0.599, 4.96], [2.975, 4.522, 2.008], [9.096, 8.804, 8.405], [4.262, 6.988, 10.518], [7.314, 6.197, 0.504], [8.753, 10.056, 6.11], [7.605, 10.158, 2.88], [1.199, 5.245, 0.374], [7.427, 1.51, 10.856], [6.494, 2.621, 4.085], [1.385, 2.629, 0.799], [9.845, 5.661, 0.523], [6.781, 3.907, 8.179], [9.493, 0.192, 10.087], [8.0, 0.57, 4.374], [7.182, 9.876, 0.222], [5.792, 10.509, 6.564], [11.007, 7.222, 8.785], [1.592, 5.519, 8.616], [9.699, 7.611, 5.788], [8.501, 5.396, 5.097], [0.134, 7.517, 1.123], [4.051, 2.097, 3.048], [2.651, 7.434, 1.111], [4.208, 7.917, 7.867], [1.803, 2.791, 4.508], [6.638, 1.499, 6.451], [10.153, 11.018, 3.216], [0.435, 4.063, 2.743], [0.842, 11.11, 4.87], [8.697, 2.835, 5.508], [7.367, 7.622, 4.012], [8.187, 3.568, 0.845], [6.006, 6.304, 8.744], [0.303, 0.228, 11.397], [1.522, 7.425, 10.338], [9.248, 7.872, 1.997], [4.916, 8.883, 0.7], [8.781, 2.347, 8.78], [5.507, 4.214, 2.381], [4.111, 4.421, 8.529], [6.199, 1.856, 1.56], [4.035, 5.549, 4.139], [1.691, 8.126, 7.802], [4.832, 0.749, 8.27], [10.987, 1.849, 3.98], [5.373, 5.227, 6.39], [7.461, 7.787, 6.494], [8.64, 1.063, 1.764], [2.719, 4.97, 6.391], [4.178, 3.133, 5.395], [5.836, 8.883, 9.665], [9.316, 4.498, 7.44], [4.811, 11.072, 10.692], [1.886, 3.009, 8.123], [10.922, 4.138, 5.232], [0.211, 1.045, 8.978], [7.319, 0.125, 8.581], [3.223, 10.119, 8.806], [2.823, 9.786, 6.213], [9.724, 8.113, 10.912]], "Si": [[8.571, 11.423, 2.953], [8.354, 3.903, 8.629], [11.447, 0.318, 3.712], [2.587, 4.463, 7.936], [1.49, 4.17, 1.519], [4.319, 5.259, 2.568], [5.566, 2.662, 2.78], [5.577, 4.951, 7.986], [6.162, 0.291, 7.435], [10.052, 7.264, 0.802], [2.191, 11.219, 5.802], [1.696, 1.45, 8.465], [3.956, 11.455, 9.376], [9.385, 4.251, 5.837], [8.248, 6.99, 5.207], [8.894, 8.645, 6.823], [11.041, 11.403, 9.919], [5.779, 9.779, 11.04], [0.907, 1.148, 1.004], [3.029, 9.011, 7.647], [7.461, 1.895, 5.138], [8.223, 1.036, 9.545], [8.363, 5.069, 0.115], [1.356, 6.883, 0.345], [4.088, 4.755, 5.544], [3.295, 2.14, 4.486], [4.163, 7.464, 0.577], [1.11, 7.035, 8.832], [7.659, 2.036, 0.868], [0.282, 3.265, 4.165], [10.258, 8.497, 9.465], [5.094, 7.545, 9.198]], "Y": [[7.233, 8.123, 1.715], [7.0, 9.716, 5.009]]}}, "structure_relaxed_by_dft": {"cubic_cell_side_angstrom": 11.429, "positions_angstrom": {"O": [[8.525, 4.657, 9.969], [1.886, 0.589, 7.074], [2.672, 0.992, 9.642], [11.161, 9.745, 9.564], [4.849, 6.595, 1.804], [1.038, 0.513, 2.408], [3.261, 0.58, 4.897], [2.963, 4.565, 2.02], [9.013, 8.746, 8.364], [4.274, 6.962, 10.499], [7.305, 6.161, 0.488], [8.588, 10.027, 6.079], [7.554, 10.088, 2.841], [1.227, 5.265, 0.349], [7.368, 1.523, 10.757], [6.476, 2.679, 4.04], [1.416, 2.648, 0.781], [9.832, 5.592, 0.582], [6.76, 3.843, 8.208], [9.408, 0.142, 10.028], [7.939, 0.585, 4.296], [7.212, 9.86, 0.191], [5.688, 10.433, 6.524], [10.92, 7.146, 8.8], [1.585, 5.499, 8.598], [9.588, 7.59, 5.754], [8.43, 5.359, 5.05], [0.139, 7.522, 1.091], [4.033, 2.127, 3.023], [2.654, 7.474, 1.122], [4.159, 7.832, 7.855], [1.804, 2.799, 4.494], [6.569, 1.481, 6.37], [10.107, 10.935, 3.198], [0.432, 4.06, 2.717], [0.832, 11.034, 4.857], [8.664, 2.81, 5.497], [7.26, 7.565, 3.964], [8.144, 3.528, 0.868], [6.015, 6.262, 8.736], [0.267, 0.26, 11.343], [1.561, 7.45, 10.272], [9.227, 7.783, 2.066], [4.936, 8.888, 0.696], [8.779, 2.3, 8.699], [5.497, 4.198, 2.263], [4.096, 4.389, 8.53], [6.174, 1.789, 1.553], [4.109, 5.499, 4.139], [1.638, 8.096, 7.742], [4.767, 0.774, 8.198], [10.93, 1.839, 3.976], [5.397, 5.176, 6.4], [7.346, 7.737, 6.448], [8.63, 1.019, 1.698], [2.737, 4.959, 6.378], [4.175, 3.086, 5.416], [5.825, 8.853, 9.601], [9.266, 4.502, 7.404], [4.822, 11.048, 10.617], [1.85, 2.997, 8.092], [10.874, 4.142, 5.209], [0.181, 0.988, 8.899], [7.248, 0.109, 8.504], [3.203, 10.056, 8.776], [2.823, 9.717, 6.172], [9.589, 8.021, 10.889]], "Si": [[8.538, 11.346, 2.908], [8.348, 3.86, 8.598], [11.395, 0.309, 3.696], [2.574, 4.44, 7.917], [1.496, 4.181, 1.499], [4.336, 5.25, 2.556], [5.55, 2.663, 2.731], [5.571, 4.899, 7.998], [6.088, 0.288, 7.364], [10.003, 7.202, 0.836], [2.193, 11.149, 5.762], [1.665, 1.434, 8.421], [3.923, 11.412, 9.322], [9.337, 4.237, 5.803], [8.151, 6.946, 5.162], [8.766, 8.614, 6.786], [10.963, 11.314, 9.882], [5.802, 9.772, 10.962], [0.924, 1.168, 0.987], [3.001, 8.951, 7.609], [7.419, 1.901, 5.083], [8.17, 1.007, 9.461], [8.354, 5.013, 0.137], [1.377, 6.9, 0.333], [4.113, 4.711, 5.548], [3.287, 2.133, 4.466], [4.17, 7.474, 0.601], [1.087, 7.01, 8.795], [7.623, 1.993, 0.841], [0.283, 3.26, 4.14], [10.149, 8.425, 9.451], [5.088, 7.502, 9.163]], "Y": [[7.226, 8.081, 1.688], [6.858, 9.658, 4.936]]}}, "run_times": ["melt and quench on the learned potential PET-MAD-S 1.6 (with VASP's single points, to correct its pressure), 6 runs (98 to 101 atoms): 3,933 to 9,292 s each on 4 vCPUs (AMD EPYC, Intel Xeon).", "r²SCAN+rVV10 relaxation in VASP, 6 runs (98 to 101 atoms): 235 to 758 s each on 16 vCPUs (AMD EPYC, Intel Xeon).", "r²SCAN response to a field in VASP, 4 runs (98 to 101 atoms): 746 to 1,738 s each on 16 vCPUs (AMD EPYC, Intel Xeon).", "r²SCAN response to a field in VASP (again, by damped steps, as the Born charges had missed their sum rule), 3 runs (98 to 100 atoms): 1,736 to 2,509 s each on 16 vCPUs (AMD EPYC, Intel Xeon).", "r²SCAN+rVV10 force constants in VASP, 4 runs (98 to 101 atoms): 559 to 653 s each on 16 vCPUs (AMD EPYC, Intel Xeon).", "r²SCAN+rVV10 elastic constants in VASP, 6 runs (98 to 101 atoms): 814 to 1,884 s each on 16 vCPUs (AMD EPYC, Intel Xeon).", "HSE06 levels in VASP, 4 runs (98 to 101 atoms): 147 to 246 s each on 16 vCPUs (AMD EPYC).", "r²SCAN optical spectrum in VASP, 4 runs (98 to 101 atoms): 620 to 735 s each on 16 vCPUs (AMD EPYC)."]}